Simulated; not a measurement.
{"formula": "Sr2NF", "space_group": "R3m", "property": "spin–orbit splittings at the band edges", "method": {"name": "r²SCAN with spin–orbit coupling", "program": "dft", "known_error": "In our tests on 11 semiconductors with no atom heavier than tellurium, r²SCAN's split-off energies were typically 5% under the measured ones (in Carrier and Wei, arXiv:cond-mat/0403409), while its gaps are usually too narrow, and its spin splittings have had only one test against measurement (Sakano et al., arXiv:1205.3005)."}, "notes": ["The bands, and so the gap, were made self-consistent with spin–orbit coupling, with no atom moved.", "Coordinates of k are in the reciprocal axes of the conventional cell.", "The remaining notes are on the crystal's structure and ground state.", "The gap in r²SCAN is typically 20 to 30% too narrow, by our tests."], "values": {"r²SCAN_gap_without_the_coupling_eV": 1.81, "r²SCAN_gap_with_the_coupling_eV": 1.8, "valence_top_at": "zone-boundary point k = (0, 0.5, 1)", "conduction_bottom_at": "Γ", "valence_spin_splitting_meV": 0, "valence_spin_splitting_coefficient_α_eV_Å": "under 0.05", "conduction_spin_splitting_meV": 0, "conduction_spin_splitting_coefficient_α_eV_Å": "under 0.05"}, "structure": {"cell": {"a": 3.703, "c": 19.242}, "sites": [["Sr", "3a", 0, 0, 0], ["Sr", "3a", 0, 0, 0.1886], ["N", "3a", 0, 0, 0.5937], ["F", "3a", 0, 0, 0.422]], "relaxed_in": "r²SCAN", "starting_structure": "a calculated one from the Alexandria database"}, "ground_state": {"method": "r²SCAN", "program": "dft", "energy_above_hull_meV_per_atom": 60, "magnetic_order": "none"}, "notes_on_the_results": {"notes": ["Without the coupling, neither edge is a threefold level that lies clear of the other bands, so no split-off energy is given.", "Spins at the valence edge: the band's two branches lie within 1 meV of each other. Near the zone-boundary point k = (0, 0.5, 1) they have no splitting that is linear in k, or one with a coefficient under 0.05 eV Å. The fit gives about 0.006, which is too small to be resolved here.", "Spins at the conduction edge: the band's two branches lie within 1 meV of each other. Near Γ they have no splitting that is linear in k, or one with a coefficient under 0.05 eV Å. The fit gives about 0.013, which is too small to be resolved here.", "The remaining notes are on the crystal's structure and ground state.", "The crystal lies 60 meV per atom above another structure of this formula, one built by analogy in space group R-3m."]}, "run_times": {"this_property": ["r²SCAN+SOC single point with band energies (4 atoms, 108 k-points, with a search for the band edges over many further k-points): 20 s on 4 vCPUs (Intel Xeon)."]}}